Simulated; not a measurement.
{"material": "amorphous In₃₁Zn₂₇Sn₂₃Si₁₉ oxide", "family": "amorphous oxide semiconductors", "design": {"base": "Sn", "second": "Si", "second_percent": 19, "third": "Zn", "third_percent": 27, "fourth": "In", "fourth_percent": 31}, "nominal_atomic_percent": {"In": 12.04, "O": 61.17, "Si": 7.38, "Sn": 8.93, "Zn": 10.49}, "method": "One cell of this glass, which learned potentials quenched from the melt and DFT then relaxed. One cell's values scatter about the glass's. Springs kept the hot anions from pairing. So fast a quench leaves more disorder than a real glass has, and the composition may really crystallise or unmix. VASP then calculated the cells in r²SCAN+rVV10 at one k-point, without spin. A cell counts as relaxed if no force is over 0.15 eV/Å. A learned potential proposes how the ions follow a strain or a field, and directions in which it slides are pinned. That can leave one cell's modulus a fifth too high. The moduli are Voigt's averages, an upper bound. Neighbours are counted within 1.32 times the cation's usual distance to its three nearest anions, and their means are over the cations. The mean bond length averages each kind of bond's median. The formation energy is from the elements' crystals and molecules, whose runs had their own cutoff and k-meshes, with no correction. The electrons' responses are plain r²SCAN's. The spectrum is of independent electrons on a finer mesh, with the empty bands raised by HSE06's shift. Tauc's line is fitted where α is 30,000 to 200,000 per cm, and no gap is given where it ends well below the cells' lowest transitions. The index is at 633 nm, from ε∞ in a finite field, with that spectrum's dispersion.", "check_against_measurements": {"summary": "Against measurements on dense films and bulk glasses of oxides and oxynitrides, this method's mean error, and its root-mean-square error in a change, were: density 1% low and 5% (45 cases); Young's modulus 18% low and 21% (29 cases); index 1% high and 3% (34 cases); dielectric constant κ 3% low and 37% (76 cases); Tauc gap 13% low and 23% (31 cases, and 1 with no value). Over amorphous materials of all sorts, they were 1% high and 2% for 50 bond lengths, and 1% high and 13% for 53 coordination numbers. No formation energy or thermal conductivity was compared.", "properties": {"density": {"bar": "met", "least_change_taken_as_resolved": "12%"}, "Young's modulus": {"bar": "missed, with an error in a change of 21% (23% among films), against a bar of 11% and 64% for predicting no change", "least_change_taken_as_resolved": "26%"}, "refractive index": {"bar": "missed, with an error in a change of 4.1% among films, against a bar of 3.5% and 19% for predicting no change", "least_change_taken_as_resolved": "7%"}, "dielectric constant κ": {"bar": "missed, with an error in a change of 37% (45% among films), against a bar of 15% and 90% for predicting no change", "least_change_taken_as_resolved": "57%"}, "mean bond length": {"bar": "missed, with an error in a change of 2.7% among films, against a bar of 2% and 22% for predicting no change", "least_change_taken_as_resolved": "4%"}, "mean coordination number": {"bar": "missed, with an error in a change of 13% (15% among films), against a bar of 10% and 69% for predicting no change", "least_change_taken_as_resolved": "17%"}}}, "atoms_in_the_cell": {"In": 12, "O": 62, "Si": 8, "Sn": 9, "Zn": 10}, "density_g_per_cm3": 5.525, "youngs_modulus_gpa": 102.281, "mean_coordination": 5.0, "mean_bond_length_angstrom": 2.018, "formation_energy_ev_per_atom": -1.987, "bulk_modulus_gpa": 83.431, "shear_modulus_gpa": 39.47, "failures": [], "structure_from_the_learned_potential": {"cubic_cell_side_angstrom": 10.929, "positions_angstrom": {"In": [[3.836, 0.984, 2.304], [3.553, 4.36, 3.943], [8.563, 4.151, 4.233], [3.574, 6.591, 6.511], [3.728, 10.099, 8.498], [7.825, 9.466, 9.48], [6.12, 6.937, 3.885], [0.822, 2.496, 3.584], [7.335, 5.91, 0.946], [0.173, 2.259, 7.234], [2.03, 2.536, 10.49], [10.648, 9.99, 2.921]], "O": [[7.957, 7.716, 4.74], [2.814, 0.871, 0.536], [4.595, 7.528, 5.079], [10.022, 9.394, 9.737], [9.49, 2.952, 5.997], [10.058, 5.813, 4.999], [0.775, 4.444, 6.798], [10.877, 0.935, 10.154], [8.118, 10.595, 7.801], [1.4, 6.748, 5.825], [3.923, 10.534, 3.744], [10.153, 3.72, 2.908], [5.582, 4.779, 4.176], [1.143, 4.517, 10.582], [1.724, 9.353, 5.907], [4.752, 6.225, 9.954], [3.034, 6.2, 3.004], [1.345, 4.521, 4.242], [6.373, 8.587, 2.319], [2.913, 2.523, 3.303], [9.843, 0.449, 1.733], [9.036, 4.995, 0.106], [0.416, 2.54, 1.072], [7.318, 10.919, 2.952], [7.69, 5.041, 6.038], [5.652, 10.758, 8.776], [0.851, 7.132, 9.564], [3.584, 0.404, 6.749], [6.861, 0.771, 5.547], [5.307, 2.626, 7.162], [10.228, 8.431, 6.388], [5.224, 5.614, 7.457], [1.027, 9.012, 1.402], [10.75, 6.538, 1.707], [7.927, 5.778, 2.911], [4.169, 3.129, 10.155], [7.87, 2.27, 3.61], [3.521, 8.117, 7.977], [1.14, 0.409, 3.588], [7.492, 7.852, 7.801], [7.811, 2.388, 8.376], [7.041, 7.575, 10.493], [7.341, 10.192, 0.468], [9.683, 5.913, 7.791], [1.671, 1.858, 5.701], [9.311, 0.05, 4.665], [1.693, 10.087, 9.342], [3.956, 4.315, 1.462], [10.84, 0.195, 7.663], [8.693, 2.158, 0.392], [2.039, 2.419, 8.407], [8.992, 8.824, 2.205], [2.591, 5.575, 8.409], [5.426, 2.025, 1.43], [5.312, 6.516, 1.669], [0.311, 8.198, 3.941], [3.517, 4.25, 6.039], [10.27, 3.534, 8.77], [2.716, 6.682, 0.662], [3.852, 8.956, 10.548], [7.395, 4.878, 8.895], [6.431, 4.094, 0.389]], "Si": [[7.574, 9.604, 1.968], [3.806, 5.954, 1.59], [0.133, 10.538, 9.171], [10.149, 1.474, 0.593], [0.673, 8.222, 5.531], [7.886, 0.783, 4.32], [5.02, 3.379, 0.604], [0.621, 5.29, 5.439]], "Sn": [[8.717, 6.991, 6.384], [3.316, 2.439, 6.877], [8.679, 4.038, 7.542], [2.929, 7.219, 9.673], [6.637, 1.029, 7.512], [6.391, 6.553, 8.808], [0.533, 5.27, 8.719], [10.643, 4.604, 1.148], [2.51, 0.001, 5.041]], "Zn": [[7.383, 1.685, 1.738], [9.446, 10.314, 6.478], [1.507, 7.324, 2.411], [4.258, 4.571, 8.877], [2.28, 9.979, 0.357], [7.95, 3.447, 10.14], [10.831, 7.997, 0.106], [5.393, 8.348, 0.639], [9.346, 7.144, 3.273], [5.75, 4.325, 6.056]]}}, "structure_relaxed_by_dft": {"cubic_cell_side_angstrom": 10.906, "positions_angstrom": {"In": [[3.86, 0.964, 2.299], [3.552, 4.332, 3.937], [8.516, 4.141, 4.212], [3.567, 6.593, 6.49], [3.717, 10.09, 8.497], [7.788, 9.469, 9.474], [6.112, 6.911, 3.871], [0.816, 2.481, 3.562], [7.324, 5.916, 0.93], [0.163, 2.253, 7.217], [2.038, 2.529, 10.475], [10.617, 9.96, 2.923]], "O": [[7.945, 7.718, 4.72], [2.828, 0.866, 0.532], [4.579, 7.508, 5.042], [9.985, 9.387, 9.732], [9.46, 2.95, 5.975], [10.032, 5.797, 4.982], [0.772, 4.422, 6.785], [10.887, 0.933, 10.15], [8.101, 10.586, 7.795], [1.396, 6.724, 5.821], [3.933, 10.503, 3.754], [10.121, 3.717, 2.906], [5.583, 4.746, 4.161], [1.13, 4.498, 10.567], [1.742, 9.325, 5.896], [4.737, 6.231, 9.935], [3.028, 6.169, 2.997], [1.347, 4.497, 4.226], [6.351, 8.56, 2.309], [2.916, 2.494, 3.293], [9.812, 0.456, 1.748], [9.03, 5.017, 0.092], [0.445, 2.523, 1.105], [7.293, 10.878, 2.965], [7.663, 5.045, 6.018], [5.642, 10.743, 8.785], [0.829, 7.122, 9.542], [3.595, 0.402, 6.736], [6.837, 0.791, 5.54], [5.288, 2.621, 7.162], [10.214, 8.412, 6.386], [5.21, 5.613, 7.436], [1.017, 8.996, 1.413], [10.732, 6.53, 1.713], [7.899, 5.766, 2.898], [4.175, 3.11, 10.119], [7.852, 2.259, 3.581], [3.537, 8.109, 7.959], [1.133, 0.394, 3.588], [7.48, 7.855, 7.772], [7.782, 2.397, 8.357], [7.027, 7.589, 10.464], [7.328, 10.218, 0.48], [9.671, 5.902, 7.762], [1.664, 1.851, 5.69], [9.293, 0.044, 4.658], [1.69, 10.046, 9.322], [3.944, 4.288, 1.443], [10.814, 0.195, 7.652], [8.704, 2.173, 0.376], [2.03, 2.405, 8.397], [8.973, 8.793, 2.175], [2.575, 5.562, 8.393], [5.434, 2.007, 1.415], [5.303, 6.489, 1.659], [0.308, 8.173, 3.938], [3.504, 4.241, 6.031], [10.237, 3.527, 8.758], [2.702, 6.662, 0.654], [3.839, 8.948, 10.532], [7.384, 4.898, 8.875], [6.43, 4.092, 0.388]], "Si": [[7.553, 9.581, 1.966], [3.796, 5.929, 1.578], [0.133, 10.514, 9.158], [10.148, 1.475, 0.605], [0.679, 8.201, 5.526], [7.867, 0.784, 4.312], [5.024, 3.362, 0.592], [0.616, 5.269, 5.423]], "Sn": [[8.697, 6.984, 6.364], [3.299, 2.435, 6.867], [8.653, 4.04, 7.519], [2.907, 7.214, 9.647], [6.614, 1.029, 7.504], [6.368, 6.563, 8.778], [0.523, 5.257, 8.706], [10.618, 4.598, 1.155], [2.51, 0.003, 5.034]], "Zn": [[7.383, 1.631, 1.691], [9.422, 10.284, 6.47], [1.516, 7.312, 2.414], [4.248, 4.569, 8.861], [2.265, 9.96, 0.372], [7.947, 3.458, 10.111], [10.785, 7.983, 0.119], [5.359, 8.325, 0.638], [9.339, 7.115, 3.266], [5.727, 4.308, 6.049]]}}, "run_times": ["melt and quench on the learned potential PET-MAD-S 1.6 (with VASP's single points, to correct its pressure), 6 runs (98 to 103 atoms): 3,144 to 7,580 s each on 16 vCPUs (AMD EPYC, Intel Xeon).", "r²SCAN+rVV10 relaxation in VASP, 6 runs (98 to 103 atoms): 900 to 1,243 s each on 16 vCPUs (AMD EPYC, Intel Xeon).", "r²SCAN response to a field in VASP, 4 runs (98 to 103 atoms): 2,467 to 3,480 s each on 16 vCPUs (AMD EPYC).", "r²SCAN+rVV10 force constants in VASP, 4 runs (98 to 103 atoms): 1,647 to 2,849 s each on 16 vCPUs (AMD EPYC, Intel Xeon).", "r²SCAN+rVV10 elastic constants in VASP, 6 runs (98 to 103 atoms): 2,016 to 4,433 s each on 16 vCPUs (AMD EPYC, Intel Xeon).", "HSE06 levels in VASP, 4 runs (98 to 103 atoms): 239 to 325 s each on 16 vCPUs (AMD EPYC).", "r²SCAN optical spectrum in VASP, 4 runs (98 to 103 atoms): 1,223 to 1,743 s each on 16 vCPUs (AMD EPYC, Intel Xeon)."]}